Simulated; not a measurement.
{"formula": "BaSrGeO4", "space_group": "P2_12_12_1", "property": "lattice thermal conductivity", "of": {"temperature_K": 600}, "method": {"name": "the phonons' Boltzmann equation with three-phonon, four-phonon and isotope scattering, and wave-like tunnelling between branches, on forces from r²SCAN", "program": "The DFT code, phono3py 4.13 and FourPhonon 1.3, with our own scripts for the force constants", "known_error": "In our tests near 300 K, some in PBEsol, crystals that were too anharmonic for this method or had imaginary modes came out at 0.3 to 4 times the measured value."}, "notes": ["Ba and Sr are ordered here on sites with like surroundings, over which a real sample may mix them at random. The conductivity is the ordered model's. Scattering by disorder is left out, so the disordered alloy's may be several times lower, above all where it mixes unlike masses.", "An element's sites are numbered in the order in which the structure lists them.", "Wavevectors q are in the reciprocal axes of the conventional cell.", "The remaining notes are on the crystal's structure and ground state.", "The gap in r²SCAN is typically 20 to 30% too narrow, by our tests."], "caution": "Some of these results are doubtful; see the notes after them.", "values": {"conductivity_W_per_m_K": null}, "structure": {"cell": {"a": 5.917, "b": 7.406, "c": 10.024}, "sites": [["Ba", "4a", 0.0153, 0.0851, 0.419], ["Sr", "4a", 0.018, 0.2475, 0.7995], ["Ge", "4a", 0.0163, 0.5301, 0.4166], ["O", "4a", 0.0049, 0.4154, 0.5713], ["O", "4a", 0.0954, 0.7538, 0.4447], ["O", "4a", 0.2385, 0.4377, 0.3217], ["O", "4a", 0.2376, 0.9879, 0.169]], "relaxed_in": "r²SCAN", "starting_structure": "a guess, made by putting other elements into another crystal's structure, and relaxing or resizing it with learned potentials"}, "ground_state": {"method": "r²SCAN", "program": "dft", "energy_above_hull_meV_per_atom": 0, "magnetic_order": "none"}, "notes_on_the_results": {"notes": ["The conductivity isn't settled, since at 600 K the calculated widths of its phonons are on average 11.2% of their frequencies, and we trust this perturbation theory only up to 8%. Without four-phonon scattering, whose calculated rates are unsure once they are so high, the mean width would be 6.1%. The fitted force constants give no imaginary phonon.", "The solution itself came to 0.85 W/(m K), as a mean over directions. That and the figures below may be far off, and count as no values. In our tests, crystals that were too anharmonic mostly came out at 0.4 to 0.9 times their measured conductivities, but CuI at 4 times. The force constants were fitted to the forces in 70 randomly displaced supercells, with Born charges found by perturbation theory with r²SCAN.", "By direction, the solution came to 0.84 W/(m K) along a, 0.87 along b and 0.84 along c.", "The heat capacity is 2.48 MJ/(m³ K). In displacements as large as classical thermal motion's, the cubic forces are 24% of the harmonic ones. The strongest bonds set that figure, which says little of a loosely held atom. Over all the modes, most of which carry little heat, the phonons' widths are on average 11.2% of their frequencies, and would be 6.1% without four-phonon scattering. Four-phonon collisions make 29% of the scattering of those that carry the heat.", "Half of the heat is carried by phonons below 46 cm⁻¹, and nine tenths below 297, in a spectrum that reaches 810 and whose widest gap runs from 422 to 691. Half is carried by free paths of over 4.4 nm, in modes that hold 0.54% of the heat capacity. Half is carried by phonons that are faster than 2.3 km/s, and half by those that live longer than 1.4 ps. These medians follow whichever modes still carry the heat, so more scattering can raise them.", "By frequency, in steps of 50 cm⁻¹ from zero, the shares of the heat are 55, 22, 6, 4, 2, 2, 2 and 3%, with 5% above 400. By branch, counted from the lowest at each wavevector, the first 6 carry 24, 25, 18, 2, 1 and 1%, and the other 78 together 29%.", "These are the 8 modes with the largest shares of the heat on this mesh of 175 wavevectors, each with its number of equivalent wavevectors, its frequency, speed and lifetime, and their joint share: branch 3 at q = (0, 0, 1/5), ×2, 34 cm⁻¹, 4.9 km/s, 4.6 ps, 5.4%; branch 3 at q = (1/7, 0, 0), ×2, 40 cm⁻¹, 4.4 km/s, 2.8 ps, 3.4%; branch 2 at q = (0, 1/5, 1/5), ×4, 33 cm⁻¹, 2.8 km/s, 3.4 ps, 3.0%; branch 2 at q = (0, 1/5, 0), ×2, 25 cm⁻¹, 2.7 km/s, 5.5 ps, 2.9%; branch 1 at q = (0, 0, 1/5), ×2, 18 cm⁻¹, 2.6 km/s, 8.5 ps, 2.9%; branch 3 at q = (0, 1/5, 0), ×2, 46 cm⁻¹, 4.5 km/s, 1.9 ps, 2.8%; branch 1 at q = (0, 1/5, 1/5), ×4, 29 cm⁻¹, 2.5 km/s, 3.5 ps, 2.5%; branch 2 at q = (1/7, 0, 1/5), ×4, 30 cm⁻¹, 2.6 km/s, 3.5 ps, 2.5%. The modes nearest Γ also stand for the longer waves that the mesh misses, so their shares, and those of the lowest frequencies, depend on the mesh. The four-phonon rates are sampled at random, so the lifetime and share of a mode that is scattered mostly that way can be far off.", "It would be 20% higher without four-phonon scattering, the same with one isotope of each element, and the same by relaxation times, which treat every collision as resisting the flow. Tunnelling between modes gives 63% of it, or 0.53 W/(m K), which is left out of the shares of the heat above. Our own correction for the longest sound waves, which phono3py's mesh samples poorly, gives 7% of the conductivity. In grains of 100 nm, whose walls scatter every phonon, it is 0.83 W/(m K), or 98% as much. That includes 0.53 W/(m K) of tunnelling, which was calculated again with the walls' scattering added to the modes' widths. Of the heat in those grains, tunnelling aside, half is carried below 47 cm⁻¹ and nine tenths below 316, and the lowest three branches carry 66%. With tunnelling, the conductivity within such a grain is 0.82 W/(m K) along a, 0.85 along b and 0.81 along c. Tunnelling isn't calculated again for the mean values without four-phonon scattering and with one isotope of each element, but is held at 0.53 W/(m K).", "By the fitted force constants, the lowest optical mode at Γ is 53 cm⁻¹, with 70% of its kinetic energy on O (30% on O1 and 26% on O3) and 24% on Ba; and the lowest mode of the waves that double the cell, at q = (0, 0, 1/2), is 42 cm⁻¹, with 45% of its kinetic energy on Ba, 19% on Sr, 19% on Ge and 16% on O. A mode can be low because its atoms are heavy, so these shares needn't show which atom is held most loosely.", "At 600 K its phonons are strongly damped. Heat then also shifts their frequencies, which is left out, and can change the value by a third or more.", "A separate calculation of its harmonic spectrum, by frozen waves, found no imaginary mode at its own wavevectors."]}, "run_times": {"this_property": ["Drawing of randomly displaced supercells: 3 s on 4 vCPUs (AMD EPYC).", "r²SCAN single point, 70 runs: from 10 s (112 atoms, 2 k-points) to 41 s (140 atoms, 4 k-points) on 16 vCPUs, summing to 23 min.", "r²SCAN single point, 4 runs (84 atoms, 2 k-points): 17 to 19 s each on 4 vCPUs (Intel Xeon), summing to 71 s.", "r²SCAN DFPT permittivity and Born charges with their ground state (28 atoms, 24 k-points, further k-points of its own for the field's response): 25 s on 16 vCPUs (AMD EPYC).", "phono3py and FourPhonon, phonon Boltzmann transport with three-phonon scattering and randomly sampled four-phonon processes, after a fit of force constants to given forces (28 atoms, 175 three-phonon q-points): 8.9 min on 16 vCPUs (AMD EPYC).", "Together these used 8.8 vCPU-hours."]}}